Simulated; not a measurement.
{"formula": "CrN", "space_group": "Pmmn", "property": "relaxed structure and ground state", "method": {"name": "vdW-DF3-opt2", "program": "VASP 6.6.1", "in_general": "The crystal is relaxed with density functional theory in VASP, a plane-wave PAW code, using vdW-DF3-opt2, a nonlocal van der Waals functional, with spin. DFT starts from a learned potential's guess (PET-MAD or PET-OMat) where that lies near the starting structure, and from the starting structure too where the guess goes far. A few collinear magnetic orders are tried wherever a moment survives, and the relaxation keeps the starting symmetry unless such an order lowers it. All this is at 0 K, for perfectly ordered crystals, without zero-point energy, spin–orbit coupling or a Hubbard U. VASP gives the energies, forces and stresses, and our own optimiser moves the atoms and the cell, with the stress corrected for the finite cutoff.", "caveats": ["This functional's exchange is a GGA's, which makes a magnetic insulator's gap far too narrow, or closes it. In our test rev-vdW-DF2 gave NiCl₂ 1.0 eV, where HSE06 gave 4.2."]}, "notes": ["This functional's exchange is a GGA's, which makes a magnetic insulator's gap far too narrow, or closes it. In our test rev-vdW-DF2 gave NiCl₂ 1.0 eV, where HSE06 gave 4.2."], "values": {"volume_Å3_per_atom": 8.55, "density_g_per_cm3": 6.41, "formation_energy_eV_per_atom": -0.657, "band_gap_eV": 0.0, "magnetic_order": "antiferromagnetic", "net_spin_moment_μB_per_formula_unit": 0.0, "largest_atomic_spin_moment_μB": 1.96}, "structure": {"origin_choice": 2, "cell": {"a": 2.979, "b": 4.052, "c": 2.834}, "sites": [["Cr", "2a", 0.25, 0.25, 0.2022], ["N", "2b", 0.25, 0.75, 0.2877]], "relaxed_in": "vdW-DF3-opt2", "starting_structure": "a measured one from the Crystallography Open Database", "before_relaxation": {"space_group": "Fm-3m", "cell": {"a": 4.148}, "sites": [["Cr", "4a", 0, 0, 0], ["N", "4b", 0.5, 0.5, 0.5]]}}, "measured": ["Measured at an unlisted temperature, in space group Fm-3m: a = 4.148 Å (Nolze et al., Mineralogical Magazine, 2006; COD 9016422). The relaxed volume is 4.1% smaller. The relaxed crystal is less symmetric than the measured one: its cell's shape differs by strains of up to 3.0%, and its atoms are displaced by up to 0.14 Å. The measured crystal has half as many atoms in its primitive cell."], "notes_on_the_results": {"notes": ["Relaxed CrN: space group Pmmn, 4 atoms in the primitive cell, 8.55 Å³ per atom, 6.41 g/cm³", "The crystal began in space group Fm-3m with 2 atoms in the primitive cell, and lost some of that symmetry.", "Neighbours: Cr has 6 N (4 at 2.04 and 2 at 2.08 Å) and 12 Cr at 2.76 to 3.03 Å [CrN₆ octahedron, angles 85 to 95°]. N has 6 Cr (4 at 2.04 and 2 at 2.08 Å).", "Formation energy: −0.657 eV per atom, from antiferromagnetic bcc Cr (space group Im-3m) and N₂ molecules.", "Magnetism: antiferromagnetic, with no net moment. Spins are opposed in all of the Cr–Cr pairs at 2.76 Å and in all at 2.83 Å. The spins form (001) layers 1.1 to 1.7 Å apart, two up and two down. In the usual cubic axes of the undistorted crystal, they are (110) layers. The pairs that N bridges at over 140° are Cr–N–Cr at 4.05 Å (166°), all parallel; and Cr–N–Cr at 4.11 Å (179°), all opposed. The moments within atomic spheres, whose radii are about 0.4 of each atom's shortest bond and so grow with it, are Cr ±1.96 μB.", "This is the lowest state found from 19 collinear starts. On the structure relaxed from parallel spins, rougher runs with fewer k-points give the states these energies in meV per Cr, by the share of Cr–Cr pairs that are opposed: 2/3 at 2.90 Å and 1/3 at 4.10 Å, −208; 2/3 at 2.90 Å and none at 4.10 Å, −169; 7/12 at 2.90 Å and half at 4.10 Å, −164; this order (half at 2.90 Å and 2/3 at 4.10 Å), −161; half at 2.90 Å and all at 4.10 Å, −148; parallel, 0. With each relaxed and with the full k-points, this state lies 272 meV per Cr below parallel spins. The order that is lowest in the list ends 63 meV per Cr above this one. The list leaves out further states, from −95 up.", "Band gap (vdW-DF3-opt2): none, as the valence and conduction bands overlap, by at least 0.50 eV. The density of states at the Fermi level, averaged over about 0.1 eV, is 0.21 per eV per atom."]}, "run_times": {"this_calculation": ["VASP, vdW-DF3-opt2 single point, 28 runs: from 10 s (2 atoms, 3,456 k-points, spin-polarised, light settings) to 4.9 min (8 atoms, 1,024 k-points, spin-polarised, light settings) on 16 vCPUs, summing to 23 min.", "The learned potential PET-OMat, finite-difference Hessian to precondition DFT's relaxation, 8 runs: from 7 s (2 atoms) to 10 s (8 atoms) on 4 vCPUs (AMD EPYC), summing to 71 s.", "VASP, vdW-DF3-opt2 relaxation, 8 runs (spin-polarised): from 43 s (2 atoms, 14×14×14 k-mesh, 3 steps) to 8.2 min (8 atoms, 270 k-points, 6 steps) on 16 vCPUs, summing to 32 min.", "VASP, vdW-DF3-opt2 single point with band energies (8 atoms, 630 k-points, bands at 1,171 k-points, spin-polarised): 14 min on 16 vCPUs (AMD EPYC).", "Together these used 18 vCPU-hours."]}}